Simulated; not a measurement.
{"formula": "ScVO4", "space_group": "I4_1/a", "property": "Seebeck coefficient against doping and temperature", "of": {"carriers": "holes"}, "method": {"name": "Boltzmann equation at a constant relaxation time, on r²SCAN's bands with spin–orbit coupling", "program": "The DFT code and BoltzTraP2 26.3.1"}, "notes": ["BoltzTraP2 interpolated the bands from 146 k-points that symmetry leaves distinct, and misses further points near the edges by about 1 meV.", "Each mass is that of one parabolic band with as many holes and the same conductivity or Seebeck coefficient.", "While one sign of carrier conducts, the coefficient depends on how the relaxation time changes with energy, and not on its length. The second set of values has scattering in proportion to the density of states, which in doped crystals missed measurements by more, nearly always falling short, and sometimes had the wrong sign.", "Doping only moves the Fermi level in the static crystal's bands, which is crude at 10²¹ per cm³. Phonon drag and polarons are left out, and whether the crystal can be so doped or so heated isn't calculated.", "The remaining notes are on the crystal's structure and ground state.", "In our tests on thirteen oxides of pentavalent V, the gap in r²SCAN was from 13% narrower than the measured one to 30% wider, and more often wider."], "caution": "Some of these results are doubtful; see the notes after them.", "structure": {"origin_choice": 2, "cell": {"a": 4.851, "c": 10.621}, "sites": [["Sc", "4a", 0, 0.25, 0.125], ["V", "4b", 0, 0.25, 0.625], ["O", "16f", 0.1617, 0.0111, 0.2928]], "relaxed_in": "r²SCAN", "starting_structure": "a calculated one from the Open Quantum Materials Database"}, "values": {"net_doping_per_cm3": [1e+18, 1e+19, 1e+20, 1e+21], "seebeck_coefficient_microvolt_per_K": {"300 K": [734, 536, 339, 153], "600 K": [811, 612, 414, 220], "900 K": [848, 650, 452, 255]}, "seebeck_coefficient_with_scattering_by_density_of_states_microvolt_per_K": {"300 K": [686, 488, 293, 120], "600 K": [773, 575, 377, 186], "900 K": [814, 616, 418, 222]}, "seebeck_coefficient_by_axis_microvolt_per_K": {"a": {"300 K": [732, 534, 337, 150], "600 K": [807, 609, 411, 216], "900 K": [844, 646, 447, 250]}, "c": {"300 K": [802, 604, 411, 244], "600 K": [892, 694, 496, 295], "900 K": [915, 717, 518, 318]}}, "conductivity_over_relaxation_time_1e18_per_ohm_m_s": {"300 K": [0.01, 0.1, 1.0, 9.3], "600 K": [0.0085, 0.085, 0.84, 8.1], "900 K": [0.0072, 0.071, 0.71, 6.9]}, "conductivity_over_relaxation_time_by_axis_1e18_per_ohm_m_s": {"a": {"300 K": [0.015, 0.15, 1.5, 14], "600 K": [0.012, 0.12, 1.2, 12], "900 K": [0.01, 0.1, 1.0, 9.6]}, "c": {"300 K": [0.00067, 0.0067, 0.067, 0.77], "600 K": [0.0011, 0.011, 0.11, 1.2], "900 K": [0.0013, 0.013, 0.13, 1.4]}}, "fermi_level_below_the_valence_band_top_eV": {"300 K": [-0.16, -0.1, -0.04, 0.04], "600 K": [-0.37, -0.25, -0.13, 0.0], "900 K": [-0.61, -0.43, -0.25, -0.06]}, "conductivity_mass_in_electron_masses": {"300 K": [2.8, 2.8, 2.8, 3.0], "600 K": [3.3, 3.3, 3.3, 3.5], "900 K": [3.9, 3.9, 4.0, 4.1]}, "seebeck_mass_in_electron_masses": {"300 K": [6.4, 6.4, 6.4, 6.3], "600 K": [5.8, 5.8, 5.8, 5.7], "900 K": [5.2, 5.2, 5.2, 5.1]}, "highest_power_factor_over_relaxation_time_1e10_W_per_m_K2_s": {"300 K": 22, "600 K": 39, "900 K": 45}, "doping_at_that_power_factor_per_cm3": {"300 K": 9e+20, "600 K": 1e+21, "900 K": 1e+21}, "seebeck_coefficient_at_that_power_factor_microvolt_per_K": {"300 K": 158, "600 K": 220, "900 K": 255}, "gap_of_these_bands_eV": 2.77}, "ground_state": {"method": "r²SCAN", "program": "dft", "energy_above_hull_meV_per_atom": 24, "magnetic_order": "none"}, "notes_on_the_results": {"notes": ["The bands have a gap of 2.77 eV, against a gap of 2.77 eV without spin–orbit coupling.", "Within 0.3 eV of their top, the valence bands have maxima at Γ (one valley, shared by 2 bands).", "The values without an axis are for grains of all orientations side by side. It can conduct under 5% as well along c as it does at best, so the coefficient there is of little use.", "The highest power factor is sought among the dopings of 10¹⁷ to 10²¹ per cm³ that give the coefficient the carriers' own sign, and leave the Fermi level within 0.5 eV of the gap. At 600 and 900 K it is still rising at one of those limits.", "The remaining notes are on the crystal's structure and ground state.", "The crystal lies 24 meV per atom above another structure of this formula, a measured one (COD 4501809) in space group I4_1/amd."], "on_the_method": {"known_error": "In our only tests with gaps over 1 eV in r²SCAN, on three oxides and TiCoSb, whose gaps reach 2.2 eV, it fell short of all 14 measured coefficients, typically by a third."}}, "run_times": {"this_property": ["r²SCAN+SOC single point with band energies, 2 runs (12 atoms, 75 k-points): 9 s (bands at 49 k-points) and 14 s (bands at 121 k-points) on 16 vCPUs.", "BoltzTraP2, band interpolation and Boltzmann transport (12 atoms, 11 bands, 146 irreducible k-points): 7 s on 4 vCPUs (AMD EPYC).", "BoltzTraP2, band interpolation and search for valleys (12 atoms, 11 bands, 146 irreducible k-points): 3 s on 4 vCPUs (AMD EPYC).", "Together these used 6.8 vCPU-minutes."]}}